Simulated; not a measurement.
{"formula": "K2CuIn3Se6", "space_group": "C2/c", "property": "relaxed structure and ground state", "method": {"name": "SCAN", "program": "VASP 6.6.1", "in_general": "The crystal is relaxed with density functional theory in VASP, a plane-wave PAW code, using SCAN, a meta-GGA functional, with spin. DFT starts from a learned potential's guess (PET-MAD or PET-OMat) where that lies near the starting structure, and from the starting structure too where the guess goes far. A few collinear magnetic orders are tried wherever a moment survives, and the relaxation keeps the starting symmetry unless such an order lowers it. All this is at 0 K, for perfectly ordered crystals, without zero-point energy, spin–orbit coupling, a Hubbard U or long-range dispersion forces. VASP gives the energies, forces and stresses, and our own optimiser moves the atoms and the cell, with the stress corrected for the finite cutoff."}, "values": {"volume_Å3_per_atom": 29.23, "density_g_per_cm3": 4.55, "formation_energy_eV_per_atom": -0.88, "band_gap_eV": 1.03, "least_direct_gap_eV": 1.03, "magnetic_order": "none"}, "structure": {"cell": {"a": 11.518, "b": 11.531, "c": 21.326, "beta": 97.87}, "sites": [["K", "8f", 0.0673, 0.1728, 0.0833], ["K", "8f", 0.151, 0.4542, 0.4168], ["Cu", "8f", 0.2502, 0.1869, 0.7495], ["In", "4e", 0, 0.0609, 0.25], ["In", "4e", 0, 0.5653, 0.25], ["In", "8f", 0.0345, 0.1869, 0.8851], ["In", "8f", 0.2157, 0.4369, 0.6146], ["Se", "8f", 0.0607, 0.3224, 0.5394], ["Se", "8f", 0.1048, 0.4224, 0.1803], ["Se", "8f", 0.1245, 0.0601, 0.6803], ["Se", "8f", 0.1398, 0.2038, 0.32], ["Se", "8f", 0.1599, 0.3133, 0.8193], ["Se", "8f", 0.168, 0.0518, 0.9607]], "relaxed_in": "SCAN", "starting_structure": "a measured one from the Crystallography Open Database", "before_relaxation": {"space_group": "C2/c", "cell": {"a": 11.445, "b": 11.495, "c": 21.263, "beta": 97.68}, "sites": [["K", "8f", 0.0791, 0.1844, 0.0826], ["K", "8f", 0.1632, 0.4406, 0.4174], ["Cu", "8f", 0.2488, 0.1874, 0.75], ["In", "4e", 0, 0.061, 0.25], ["In", "4e", 0, 0.5635, 0.25], ["In", "8f", 0.0342, 0.1876, 0.8851], ["In", "8f", 0.2164, 0.4371, 0.6147], ["Se", "8f", 0.0756, 0.309, 0.5404], ["Se", "8f", 0.1019, 0.4243, 0.1793], ["Se", "8f", 0.1211, 0.058, 0.6795], ["Se", "8f", 0.137, 0.2011, 0.3208], ["Se", "8f", 0.1568, 0.3178, 0.8204], ["Se", "8f", 0.1812, 0.0665, 0.9599]]}}, "measured": ["Measured at an unlisted temperature: a = 11.445 Å, b = 11.495 Å, c = 21.263 Å and β = 97.68° (Ma et al., Inorganic Chemistry, 2003; COD 4313155). The relaxed volume is 1.2% larger. In the measured cell, the relaxed fractional coordinates put every atom within 0.23 Å of its measured place."], "notes_on_the_results": {"notes": ["Relaxed K₂CuIn₃Se₆: space group C2/c, 48 atoms in the primitive cell, 29.23 Å³ per atom, 4.55 g/cm³", "Neighbours: K1 and K2 have 7 Se at 3.31 to 3.77 Å. Cu has 4 Se at 2.41 to 2.44 Å [CuSe₄ tetrahedron, angles 104 to 118°]. In1, In2, In3 and In4 have 4 Se at 2.59 to 2.62 Å [InSe₄ tetrahedron, angles 102 to 115°]. Se1 and Se6 have 2 In at 2.59 Å (104° apart) and 3 K (2 at 3.31 and 1 at 3.75 to 3.77 Å). Se2, Se3, Se4 and Se5 have 1 Cu at 2.41 to 2.44 Å, 2 In at 2.59 to 2.62 Å and 2 K at 3.38 to 3.54 Å. The shortest K–In distance is 3.95 Å.", "Formation energy: −0.880 eV per atom, from bcc K (space group Im-3m), fcc Cu (space group Fm-3m), tetragonal In (space group I4/mmm) and trigonal Se (space group P3_121).", "Magnetism: no moments survive from a start with parallel spins.", "Band gap (SCAN): 1.03 eV, direct, at Γ."]}, "run_times": {"this_calculation": ["The learned potential PET-MAD, first guess at the structure, which DFT may not use (48 atoms): 8 s on 4 vCPUs (AMD EPYC).", "VASP, SCAN single point, 2 runs (48 atoms): 62 min (9 k-points, spin-polarised, light settings) and 68 min (16 k-points) on 16 vCPUs (Intel Xeon).", "The learned potential PET-OMat, finite-difference Hessian to precondition DFT's relaxation (48 atoms): 15 s on 4 vCPUs (AMD EPYC).", "VASP, SCAN relaxation (48 atoms, 9 k-points, 10 steps): 1.9 h on 32 vCPUs (Intel Xeon).", "VASP, SCAN single point with band energies (48 atoms, 9 k-points, bands at 45 k-points): 66 min on 32 vCPUs (Intel Xeon).", "Together these used 131 vCPU-hours."]}}